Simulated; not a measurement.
{"step": "CHC(C)O* + O* → CC(C)O* + OH*", "face": "Mo(321)", "about": "Part of a network of reactions for the thermal atomic layer deposition of Mo on itself. The slab was cut from the crystal at rev-vdW-DF2's lattice (a = 3.149 Å), and is 8.2 Å thick, with its lowest 45% of atoms held. It has narrow (110) terraces, between close-packed steps. In rev-vdW-DF2's tests of this slab with Cl, CO and an adatom, a finer k-mesh than the energies' moved an energy of adsorption by up to 0.02 eV (0.9%), a wider cell (where the site was the same) by 0.010 eV (0.5%), and more held layers by 0.007 eV (0.4%), where the percentages are of those energies' mean size.", "method": "Plane-wave PAW DFT in our DFT code. rev-vdW-DF2 made the structures and vibrations, from starts that learned potentials proposed, and r²SCAN+rVV10, optB88-vdW and RPBE are single points on those structures. optB88-vdW is close kin to rev-vdW-DF2, so their agreement shows little, and RPBE has no dispersion, so it binds large fragments too weakly. A star marks what is adsorbed. Each fragment is alone in its cell on a clean face, where a film that grows is crowded and rough. Energies are electronic, with no zero-point energy unless they say so. The slab is Mo66, with its lowest 30 atoms held, in a cell of 1.11 nm² by 22.5 Å, with a dipole correction. Its k-mesh is 2×2 shifted for structures and 3×3 for energies, which are extrapolated from a Gaussian smearing of 0.2 eV. Each energy had a search for lower electronic states. rev-vdW-DF2's also tested for a magnet, and the other methods have spin only where it found one. Wavenumbers are with the slab held still, so by the reduced mass the stretch of a bond to one of its atoms is too low, by up to about half where that atom is much the lighter. Reactants and products are each at their lowest found, and apart, from runs that aren't among those timed here. Atoms count as bonded within 1.22 times the sum of their covalent radii plus 0.1 Å, and hollows of different stacking aren't told apart.", "search": "The learned potential PET-MAD began 18 scans and 40 guesses with the bonds half made, and refined the lowest, which it also tried at 24 other places. Another learned potential climbed from 32 copies of the lowest tops. DFT tried 3 of the lowest paths, and a lower one may exist. Moves between sites and conformers are taken to be faster than the step. One calculator jumped between all these structures, which is the likely cause of any warning on its trajectory's energy.", "known_errors": ["Against 15 barriers of small molecules on Ru, Rh, Ir and NiAl, derived from measurements (three are those of functionals that match molecular beams, one of them RPBE), the mean absolute error was 0.41 eV (46% of the mean size) in rev-vdW-DF2, 0.50 (55%) in r²SCAN+rVV10, 0.35 (39%) in optB88-vdW and 0.16 (18%) in RPBE. On average rev-vdW-DF2 put the 7 from the gas 0.56 eV (77%) too low, the 5 splittings on the surface 0.29 eV (31%) too low and the 3 recombinations 0.28 eV (22%) too high. In rev-vdW-DF2, 29 differences between them of over 0.2 eV (0.87 on average) were 58% off, and 86% had the right sign. So rev-vdW-DF2 missed our pass mark (0.2 eV and 25%, with differences under 50% off and 85% right in sign). RPBE met it. Trends between faces are barely tested. No measured case had a halogen, a precursor or a large ligand, or was on Mo or a silicide.", "A random 162 steps were searched again on PET-MAD alone, about three times as hard and from another seed. In rev-vdW-DF2 its top was over 0.1 eV lower (about 14% of a typical barrier) in 24, and that much higher in 11. Only 10 of the lower ones were converged saddles that lead to the products, and those were at most 0.5 eV lower.", "As a test of the program alone, VASP made r²SCAN+rVV10 single points on the same structures for 1099 steps of smaller fragments without spin. Its barriers differed from our DFT code's by a mean 0.004 eV (0.6% of their mean size), and by at most 0.03."], "outcome": "The top is a saddle that was converged on DFT's forces, with a negative curvature along its mode. DFT relaxations from its two sides gave the structures before and after it. Those could stop at 0.05 eV/Å, so either may be a shelf and no true minimum.", "top_above_the_reactants_eV": {"rev-vdW-DF2": 1.88, "r²SCAN+rVV10": 1.98, "optB88-vdW": 1.99, "RPBE": 1.94, "range": "0.11 eV, 6% of their mean size (0.11 eV without RPBE)"}, "reaction_energy_eV": {"rev-vdW-DF2": 0.76, "r²SCAN+rVV10": 0.78, "optB88-vdW": 0.82, "RPBE": 0.65, "range": "0.17 eV, 23% of their mean size (0.06 eV without RPBE)", "signs": "agree"}, "rates": {"about": "By transition-state theory, at kT/h over the highest in free energy of the top and the two sides, with no tunnelling, diffusion or count of equivalent paths. Where two fragments meet, a constant is per site, and is to be multiplied by both coverages. The adsorbate's atoms vibrate harmonically on a rigid slab, with imaginary modes and those under 50 cm⁻¹ raised to that, which understates the entropy of what is loosely bound.", "°C": [200, 300, 400], "forward": {"rev-vdW-DF2_zero_point_change_to_the_top_eV": -0.16, "rev-vdW-DF2_prefactor_over_the_top_at_300_°C_per_s": "1.1e+13", "log10_rate_constant_per_s": {"rev-vdW-DF2": [-5.3, -2.1, 0.2], "r²SCAN+rVV10": [-6.4, -3.0, -0.5], "optB88-vdW": [-6.5, -3.0, -0.6], "RPBE": [-6.0, -2.6, -0.2], "range": [1.2, 0.9, 0.8], "range_without_RPBE": [1.2, 0.9, 0.8]}}, "backward": {"rev-vdW-DF2_zero_point_change_to_the_top_eV": -0.14, "rev-vdW-DF2_prefactor_over_the_top_at_300_°C_per_s": "3.8e+12", "log10_rate_constant_per_s": {"rev-vdW-DF2": [2.1, 4.0, 5.3], "r²SCAN+rVV10": [1.3, 3.3, 4.7], "optB88-vdW": [1.6, 3.5, 4.9], "RPBE": [0.3, 2.5, 4.0], "range": [1.8, 1.5, 1.3], "range_without_RPBE": [0.8, 0.7, 0.6]}}}, "in_rev-vdW-DF2": {"apart": {"CHC(C)O*": "C to 4 Mo; C to 3 Mo; C to 2 Mo; O to 2 Mo", "O*": "O to 3 Mo", "CC(C)O*": "C to 4 Mo (×2); C to 3 Mo; O to 2 Mo", "OH*": "O to 2 Mo"}, "along_the_path": {"before": {"eV_against_the_top_on_the_structures_mesh": -1.79, "parting_C3–H4_Å": 1.1, "forming_H4–O6_Å": 3.67, "bonded": "C to 4 Mo; C to 3 Mo; C to 2 Mo; O to 2 Mo; O to 3 Mo"}, "top": {"eV_against_the_top_on_the_structures_mesh": 0.0, "parting_C3–H4_Å": 1.48, "forming_H4–O6_Å": 1.22, "bonded": "C to 4 Mo (×2); C to 3 Mo; H to 1 Mo; O to 2 Mo; O to 3 Mo"}, "after": {"eV_against_the_top_on_the_structures_mesh": -0.51, "parting_C3–H4_Å": 2.89, "forming_H4–O6_Å": 0.98, "bonded": "C to 4 Mo (×2); C to 3 Mo; O to 2 Mo; O to 3 Mo"}}, "at_the_top": {"bonds_to_the_slab_Å": {"C1–Mo(s)": [2.12, 2.2, 2.21, 2.34], "C2–Mo(s)": [2.34, 2.42, 2.54], "C3–Mo(s)": [2.24, 2.25, 2.35, 2.47], "H4–Mo(s)": [2.11], "O5–Mo(s)": [2.15, 2.17], "O6–Mo(s)": [2.09, 2.14, 2.37]}, "own_bonds_Å": {"C1–C2": 1.45, "C2–C3": 1.46, "C2–O5": 1.4, "H4–O6": 1.22}, "bader_charge_e": -3.09, "bader_charges_e": {"C1": -0.86, "C2": 0.36, "C3": -0.86, "H4": 0.44, "O5": -1.06, "O6": -1.11}, "work_function_eV": {"clean": 4.45, "with_it": 4.67}, "d_band_centre_of_the_bonded_atoms_when_clean_eV": -0.2, "largest_move_of_a_slab_atom_Å": 0.26, "wavenumbers_cm-1": "1462i 213 259 300 325 355 362 418 450 476 539 591 630 850 1003 1051 1135 1350", "structure_Å": "C1 0.00 0.00 0.15; C2 -1.21 0.46 0.81; C3 -1.85 1.70 0.38; H4 -1.66 3.02 1.01; O5 -1.95 -0.50 1.51; O6 -1.30 4.18 0.89; Mo(s) 0.72 -1.32 -1.46; Mo(s) -1.32 0.63 -1.52; Mo(s) 1.56 1.16 -0.68; Mo(s) -1.27 -1.96 0.05; Mo(s) -3.48 0.04 0.10; Mo(s) -3.34 2.51 -1.40; Mo(s) -0.42 3.06 -0.71; Mo(s) -2.46 4.99 -0.65; Mo(s) 0.58 5.35 0.03"}}, "run_times": ["a search for a fragment's poses with the learned potential PET-MAD (71 atoms): 331 s on 16 vCPUs (Intel Xeon).", "a search for a step's saddles with the learned potential PET-MAD (72 atoms): 674 s on 16 vCPUs (Intel Xeon).", "rev-vdW-DF2 search for a saddle and its ends in our DFT code, with the learned potential PET-MAD choosing the steps, 2 runs (72 atoms): 687 to 929 s each on 16 vCPUs (AMD EPYC, Intel Xeon).", "rev-vdW-DF2 relaxation of a slab in our DFT code (66 atoms): 29 s on 16 vCPUs (AMD EPYC).", "rev-vdW-DF2 single point on a slab in our DFT code, with a search for lower electronic states, 3 runs (66 to 72 atoms): 15 to 397 s each on 16 vCPUs (AMD EPYC).", "r²SCAN+rVV10 single point on a slab in our DFT code, with a search for lower electronic states, 2 runs (66 to 72 atoms): 109 to 446 s each on 16 vCPUs (AMD EPYC, Intel Xeon).", "optB88-vdW single point on a slab in our DFT code, with a search for lower electronic states, 2 runs (66 to 72 atoms): 31 to 83 s each on 16 vCPUs (AMD EPYC, Intel Xeon).", "RPBE single point on a slab in our DFT code, with a search for lower electronic states, 2 runs (66 to 72 atoms): 29 to 85 s each on 16 vCPUs (AMD EPYC, Intel Xeon).", "searches for saddles and their ends with a learned potential, and not DFT (72 atoms): 29 s on one shared H100.", "rev-vdW-DF2 force constants of an adsorbate by finite differences in our DFT code (72 atoms): 502 s on 16 vCPUs (AMD EPYC)."]}